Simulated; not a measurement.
{"material": "amorphous Hf₅₂Al₄₈ oxynitride with 46% N", "family": "amorphous high-κ oxides", "design": {"base": "Al", "second": "Hf", "second_percent": 52, "third": null, "third_percent": 0, "fourth": null, "fourth_percent": 0, "nitrogen": 46}, "nominal_atomic_percent": {"Al": 19.75, "Hf": 21.39, "N": 27.08, "O": 31.79}, "method": "One cell of this glass, which learned potentials quenched from the melt and DFT then relaxed. One cell's values scatter about the glass's. Springs kept the hot anions from pairing. So fast a quench leaves more disorder than a real glass has, and the composition may really crystallise or unmix. VASP then calculated the cells in r²SCAN+rVV10 at one k-point, without spin. A cell counts as relaxed if no force is over 0.15 eV/Å. A learned potential proposes how the ions follow a strain or a field, and directions in which it slides are pinned. That can leave one cell's modulus a fifth too high. The moduli are Voigt's averages, an upper bound. Neighbours are counted within 1.32 times the cation's usual distance to its three nearest anions, and their means are over the cations. The mean bond length averages each kind of bond's median. The formation energy is from the elements' crystals and molecules, whose runs had their own cutoff and k-meshes, with no correction. The electrons' responses are plain r²SCAN's. The spectrum is of independent electrons on a finer mesh, with the empty bands raised by HSE06's shift. Tauc's line is fitted where α is 30,000 to 200,000 per cm, and no gap is given where it ends well below the cells' lowest transitions. The index is at 633 nm, from ε∞ in a finite field, with that spectrum's dispersion.", "check_against_measurements": {"summary": "Against measurements on dense films and bulk glasses of oxides and oxynitrides, this method's mean error, and its root-mean-square error in a change, were: density 1% low and 5% (45 cases); Young's modulus 18% low and 21% (29 cases); index 1% high and 3% (34 cases); dielectric constant κ 3% low and 37% (76 cases); Tauc gap 13% low and 23% (31 cases, and 1 with no value). Over amorphous materials of all sorts, they were 1% high and 2% for 50 bond lengths, and 1% high and 13% for 53 coordination numbers. No formation energy or thermal conductivity was compared.", "properties": {"density": {"bar": "met", "least_change_taken_as_resolved": "12%"}, "Young's modulus": {"bar": "missed, with an error in a change of 21% (23% among films), against a bar of 11% and 64% for predicting no change", "least_change_taken_as_resolved": "26%"}, "refractive index": {"bar": "missed, with an error in a change of 4.1% among films, against a bar of 3.5% and 19% for predicting no change", "least_change_taken_as_resolved": "7%"}, "dielectric constant κ": {"bar": "missed, with an error in a change of 37% (45% among films), against a bar of 15% and 90% for predicting no change", "least_change_taken_as_resolved": "57%"}, "Tauc gap": {"bar": "missed, with an error in a change of 23%, against a bar of 9% and 39% for predicting no change", "least_change_taken_as_resolved": "26%"}, "mean bond length": {"bar": "missed, with an error in a change of 2.7% among films, against a bar of 2% and 22% for predicting no change", "least_change_taken_as_resolved": "4%"}, "mean coordination number": {"bar": "missed, with an error in a change of 13% (15% among films), against a bar of 10% and 69% for predicting no change", "least_change_taken_as_resolved": "17%"}}}, "atoms_in_the_cell": {"Al": 20, "Hf": 21, "N": 26, "O": 33}, "density_g_per_cm3": 7.137, "youngs_modulus_gpa": 177.606, "mean_coordination": 5.024, "mean_bond_length_angstrom": 2.009, "formation_energy_ev_per_atom": -2.599, "static_dielectric_constant": 16.248, "refractive_index": 2.182, "tauc_gap_ev": 3.811, "bulk_modulus_gpa": 131.121, "shear_modulus_gpa": 69.691, "electronic_dielectric_constant": 4.552, "hse06_gap_between_levels_at_gamma_ev": 4.05, "failures": [], "structure_from_the_learned_potential": {"cubic_cell_side_angstrom": 10.65, "positions_angstrom": {"Al": [[4.892, 7.37, 3.209], [8.032, 0.697, 5.306], [5.428, 9.606, 5.326], [9.979, 8.13, 4.007], [1.674, 7.057, 2.263], [9.984, 9.644, 7.451], [5.336, 0.195, 8.343], [5.26, 9.61, 0.729], [0.742, 6.51, 10.066], [8.767, 6.439, 8.03], [2.328, 10.326, 1.552], [1.091, 7.714, 7.343], [10.341, 8.606, 1.454], [10.271, 4.251, 8.009], [6.064, 1.742, 10.59], [3.552, 5.414, 0.457], [9.123, 4.267, 10.411], [2.512, 8.113, 4.847], [1.156, 4.081, 1.517], [9.312, 5.616, 2.495]], "Hf": [[6.108, 4.479, 1.754], [2.312, 9.043, 9.615], [0.1, 1.427, 10.056], [8.1, 10.35, 10.328], [8.629, 3.594, 5.278], [3.481, 4.749, 3.898], [7.502, 9.418, 2.73], [7.092, 6.392, 4.942], [5.938, 5.083, 9.264], [2.589, 1.882, 3.422], [6.146, 7.96, 8.053], [2.759, 0.212, 6.832], [0.064, 0.265, 4.407], [8.989, 2.358, 2.243], [1.711, 3.052, 6.35], [5.223, 3.05, 6.013], [6.99, 7.356, 0.432], [7.7, 2.669, 8.376], [5.701, 1.53, 2.835], [3.047, 5.667, 7.652], [3.026, 2.537, 9.601]], "N": [[4.462, 2.718, 4.066], [9.954, 5.609, 9.37], [2.024, 1.812, 7.987], [2.022, 7.099, 8.815], [10.48, 7.01, 2.626], [3.494, 4.267, 6.074], [1.597, 2.751, 0.296], [9.648, 2.902, 9.092], [1.791, 5.806, 0.849], [6.187, 9.045, 9.823], [9.304, 1.041, 0.739], [5.847, 8.382, 2.036], [8.505, 8.728, 0.944], [7.324, 6.606, 9.171], [7.188, 3.0, 2.844], [6.526, 0.321, 1.216], [9.385, 10.308, 5.918], [6.568, 0.064, 4.271], [3.095, 6.977, 3.504], [9.902, 4.112, 1.531], [6.94, 0.987, 9.062], [5.296, 5.997, 0.323], [7.25, 3.733, 10.276], [9.32, 1.803, 4.206], [1.813, 1.235, 5.233], [1.799, 3.789, 3.338]], "O": [[3.557, 9.227, 0.517], [2.236, 6.995, 6.212], [5.654, 5.754, 3.457], [6.043, 9.708, 6.994], [0.432, 8.221, 10.494], [7.53, 7.183, 6.719], [0.818, 8.721, 4.844], [1.501, 8.833, 2.032], [1.172, 0.69, 2.615], [5.198, 2.711, 1.11], [8.2, 7.904, 4.052], [5.585, 7.891, 4.818], [3.979, 4.602, 1.96], [4.896, 6.434, 7.874], [3.759, 0.533, 2.328], [3.748, 9.755, 8.32], [3.585, 9.496, 5.336], [4.604, 1.194, 6.856], [1.371, 4.533, 7.802], [4.524, 1.182, 9.761], [8.691, 4.782, 7.198], [1.22, 9.513, 7.571], [9.677, 10.451, 8.973], [7.78, 5.849, 1.62], [6.67, 4.44, 5.501], [10.409, 3.372, 6.263], [1.616, 0.056, 10.531], [7.5, 2.104, 6.305], [5.821, 3.519, 7.945], [9.98, 7.771, 7.458], [3.665, 4.519, 9.46], [9.725, 9.646, 3.029], [8.798, 5.304, 4.204]]}}, "structure_relaxed_by_dft": {"cubic_cell_side_angstrom": 10.642, "positions_angstrom": {"Al": [[4.891, 7.37, 3.195], [8.015, 0.704, 5.314], [5.426, 9.611, 5.317], [9.969, 8.123, 4.008], [1.668, 7.072, 2.251], [9.992, 9.627, 7.438], [5.361, 0.135, 8.357], [5.263, 9.606, 0.713], [0.733, 6.516, 10.057], [8.761, 6.434, 8.017], [2.324, 10.326, 1.553], [1.106, 7.707, 7.336], [10.329, 8.621, 1.457], [10.26, 4.247, 8.005], [6.066, 1.712, 10.576], [3.542, 5.408, 0.455], [9.121, 4.262, 10.406], [2.511, 8.121, 4.843], [1.157, 4.095, 1.53], [9.289, 5.621, 2.491]], "Hf": [[6.084, 4.472, 1.74], [2.318, 9.028, 9.609], [0.126, 1.435, 10.052], [8.125, 10.336, 10.309], [8.609, 3.603, 5.296], [3.48, 4.777, 3.906], [7.51, 9.437, 2.726], [7.078, 6.392, 4.927], [5.929, 5.08, 9.248], [2.565, 1.903, 3.416], [6.142, 7.948, 8.028], [2.78, 0.209, 6.846], [0.066, 0.267, 4.419], [8.983, 2.36, 2.246], [1.697, 3.044, 6.37], [5.228, 3.024, 6.016], [6.988, 7.359, 0.424], [7.699, 2.671, 8.378], [5.664, 1.524, 2.827], [3.048, 5.65, 7.645], [3.08, 2.513, 9.656]], "N": [[4.452, 2.73, 4.051], [9.935, 5.608, 9.363], [2.045, 1.817, 8.024], [2.022, 7.085, 8.813], [10.469, 7.012, 2.619], [3.478, 4.242, 6.079], [1.614, 2.746, 0.333], [9.652, 2.899, 9.093], [1.784, 5.814, 0.847], [6.18, 9.059, 9.789], [9.312, 1.031, 0.738], [5.859, 8.382, 2.027], [8.504, 8.719, 0.942], [7.314, 6.603, 9.154], [7.164, 2.997, 2.811], [6.535, 0.319, 1.217], [9.371, 10.305, 5.917], [6.553, 0.08, 4.256], [3.089, 6.987, 3.488], [9.893, 4.117, 1.535], [6.949, 0.983, 9.053], [5.283, 5.999, 0.313], [7.254, 3.745, 10.261], [9.285, 1.796, 4.213], [1.815, 1.236, 5.248], [1.783, 3.816, 3.359]], "O": [[3.559, 9.213, 0.525], [2.261, 7.0, 6.21], [5.636, 5.745, 3.455], [6.083, 9.698, 6.969], [0.441, 8.225, 10.495], [7.539, 7.168, 6.704], [0.806, 8.717, 4.856], [1.49, 8.849, 2.045], [1.153, 0.701, 2.623], [5.163, 2.713, 1.048], [8.191, 7.893, 4.038], [5.584, 7.893, 4.806], [3.966, 4.598, 1.958], [4.893, 6.424, 7.85], [3.746, 0.549, 2.326], [3.77, 9.692, 8.296], [3.586, 9.508, 5.32], [4.622, 1.162, 6.853], [1.347, 4.557, 7.771], [4.538, 1.1, 9.763], [8.673, 4.763, 7.198], [1.232, 9.508, 7.573], [9.688, 10.436, 8.964], [7.757, 5.852, 1.618], [6.65, 4.443, 5.506], [10.379, 3.343, 6.276], [1.636, 0.065, 10.524], [7.46, 2.111, 6.3], [5.785, 3.49, 7.955], [9.985, 7.758, 7.462], [3.658, 4.508, 9.456], [9.711, 9.642, 3.034], [8.782, 5.29, 4.195]]}}, "run_times": ["melt and quench on the learned potential PET-MAD-S 1.6 (with VASP's single points, to correct its pressure), 6 runs (97 to 102 atoms): 4,042 to 6,202 s each on 4 vCPUs (AMD EPYC, Intel Xeon).", "r²SCAN+rVV10 relaxation in VASP, 6 runs (97 to 102 atoms): 295 to 486 s each on 16 vCPUs (AMD EPYC, Intel Xeon).", "r²SCAN response to a field in VASP, 4 runs (100 to 102 atoms): 1,163 to 2,025 s each on 16 vCPUs (AMD EPYC).", "r²SCAN+rVV10 force constants in VASP, 4 runs (100 to 102 atoms): 385 to 533 s each on 16 vCPUs (AMD EPYC, Intel Xeon).", "r²SCAN+rVV10 elastic constants in VASP, 6 runs (97 to 102 atoms): 864 to 1,781 s each on 16 vCPUs (AMD EPYC).", "HSE06 levels in VASP, 4 runs (100 to 102 atoms): 156 to 198 s each on 16 vCPUs (AMD EPYC, Intel Xeon).", "r²SCAN optical spectrum in VASP, 4 runs (100 to 102 atoms): 335 to 893 s each on 16 vCPUs (AMD EPYC, Intel Xeon)."]}